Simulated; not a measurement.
{"formula": "Ca6MnO8", "space_group": "Fm-3m", "property": "magnetic ground state among collinear orders", "method": {"name": "r²SCAN+U (U = 1.7 eV on Mn)", "program": "dft", "known_error": "On oxides and halides with a U in our tests, it told rightly whether a magnet has a net moment or is an antiferromagnet in 158 of 184, missed measured ordered moments by 0.3 μB on average, and gave an order to 10 of 11 that really have none. Its competing phases and elements may have used one too. Put on one zero, their energies agreed within 0.13 meV per atom in nine of ten, but about one magnetic run in fifty ended in another state."}, "notes": ["The moments are spins alone, and a site's is that within a sphere whose radius is about 0.4 of its atom's shortest bond.", "In our tests on oxides, the gap in r²SCAN with a U missed measured ones by 0.5 eV on average, and was about as often too wide as too narrow."], "caution": "Some of these results are doubtful; see the notes after them.", "structure": {"cell": {"a": 9.379}, "sites": [["Ca", "24d", 0, 0.25, 0.25], ["Mn", "4a", 0, 0, 0], ["O", "8c", 0.25, 0.25, 0.25], ["O", "24e", 0.2106, 0, 0]], "relaxed_in": "r²SCAN+U (U = 1.7 eV on Mn)", "starting_structure": "a calculated one, made by putting other elements into a structure from the Materials Project or the Crystallography Open Database and relaxing it with the learned potential PET-OMat"}, "values": {"magnetic_order": "antiferromagnetic", "kind_of_order_is_decided_in_this_method": true, "net_moment_μB_per_formula_unit": 0.0, "site_moments_μB": {"Mn": [2.76, -2.76]}, "list_of_orders": [{"order": "the ground state's order (spins opposed in 2/3 of the Mn–Mn pairs at 6.63 Å)", "energy_meV_per_magnetic_atom": -0.7}, {"order": "spins opposed in half of the Mn–Mn pairs at 6.63 Å", "energy_meV_per_magnetic_atom": -0.6}, {"order": "parallel spins", "energy_meV_per_magnetic_atom": 0}, {"order": "no moments", "energy_meV_per_magnetic_atom": 3768}]}, "ground_state": {"method": "r²SCAN+U", "program": "dft", "energy_above_hull_meV_per_atom": 19}, "notes_on_the_results": {"notes": ["By their coarse meshes of k-points, the list's energies can be several meV off.", "The lowest orders that were compared lie within 1 meV per magnetic atom of each other, so in this method the crystal would order only below about 10 K, if at all, unless other pairs of spins couple more strongly.", "Spins are opposed in 2/3 of the Mn–Mn pairs at 6.63 Å and in none at 9.38 Å. The spins form alternating (100) layers, 4.7 Å apart. With its spins parallel, the net moment is 3.00 μB per formula unit, which counts the spin outside the spheres too.", "This is the lowest state found from four collinear starts. The list's distances and energies, per Mn, are from rougher runs with fewer k-points, on the structure relaxed from parallel spins. With the full k-points, and relaxed only where that promised a gain, this state lies 0.7 meV per Mn below parallel spins. Relaxing this order promised next to no gain, so its structure is the one to which the parallel start relaxed. In the list, the state at +3768 is a metal."]}}